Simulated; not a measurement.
{"formula": "Mg4ZrAu5", "space_group": "P4/mmm", "property": "optical response and colour of a metal", "method": {"name": "r²SCAN", "program": "dft", "known_error": "In our tests on 21 metals, its reflectance near 633 nm missed the measured one by 4 percentage points in the median, but by 19 to 28 in copper, TiN and AuAl₂, and in an earlier test by 38 in VN."}, "notes": ["The spectrum is that of independent particles, without local fields or spin–orbit coupling. The free electrons' damping isn't calculated, but taken as 0.1 eV. The transitions between bands are smeared by 0.1 eV, and their lifetimes, which would smooth peaks and dips, are left out.", "A reflectance is a flat surface's at normal incidence, and the colour is that of its mirror reflection in daylight. They and ε are means over polarisations. The film is free-standing and has that mean ε, and the sunlight is AM1.5G. The sphere is far smaller than the wavelength, and a value for a range is a mean over photon energy.", "r²SCAN puts the filled d bands of Au too high, so any transitions from them begin too low, in a true metal by some tenths of an eV. These are the figures of the magnetic order that is given, and can change much with that order. The plasma energy and colour can be far off if the moments are false.", "The lowest plasmon is taken as the first energy at which ε₁ rises through zero with an ε₂ under 2, or under 5 if that zero is sharp.", "The remaining notes are on the crystal's structure and ground state.", "r²SCAN can give a metal moments that are too large, or that the real one lacks, and can choose the wrong order."], "caution": "The crystal's structure or ground state is in some doubt; see the notes after the results.", "structure": {"cell": {"a": 3.241, "c": 17.105}, "sites": [["Mg", "2g", 0, 0, 0.2085], ["Mg", "2g", 0, 0, 0.403], ["Zr", "1a", 0, 0, 0], ["Au", "1d", 0.5, 0.5, 0.5], ["Au", "2h", 0.5, 0.5, 0.1098], ["Au", "2h", 0.5, 0.5, 0.3057]], "relaxed_in": "r²SCAN", "starting_structure": "a calculated one from the Alexandria database"}, "values": {"unscreened_plasma_energy_of_free_electrons_eV": 6.58, "least_unscreened_plasma_energy_over_polarisations_eV": 5.42, "polarisation_of_plasmon_and_onset": "across c", "lowest_plasmon_eV": null, "interband_onset_eV": null, "reflectance_percent": {"450 nm": 69, "550 nm": 77, "633 nm": 78, "650 nm": 78}, "permittivity_at_633_nm": {"ε1": -21, "ε2": 17}, "interband_ε2": {"0.5 eV": 118, "0.75 eV": 55, "1 eV": 33, "1.25 eV": 25, "1.5 eV": 25, "2 eV": 15, "3 eV": 7.5, "5 eV": 4.4}, "plasmonic_quality_−ε1/ε2_at_633_nm": 1.2, "colour_CIELAB": {"L*": 90, "a*": 0, "b*": 5, "C*": 5}, "sunlight_absorbed_by_an_opaque_piece_percent": 22, "daylight_through_a_10_nm_film_percent": 26, "width_of_hyperbolic_range_eV": 0.0, "absorption_of_a_small_sphere_in_water_um2_per_um3": {"400 to 700 nm": 16, "700 to 1350 nm": 3.0}, "mean_interband_ε2_from_800_to_2500_nm": 44}, "ground_state": {"method": "r²SCAN", "program": "dft", "energy_above_hull_meV_per_atom": 18, "magnetic_order": "ferromagnetic", "kind_of_order_is_decided_in_this_method": false}, "notes_on_the_results": {"notes": ["The free electrons' plasma energy is 6.58 eV (7.1 across c and 5.4 along c). The plasmon is given for light polarised across c, where the crystal conducts best. That polarisation's ε₁ first rises through zero at 9.72 eV, but with an ε₂ of 2.0 that is too damped to count as a plasmon. With such a loss a zero counts only if its width is under a fifth of its energy, and this one's width is 5.52 eV. That polarisation has no plasmon up to 21 eV.", "Up to 8 eV, the mean ε₂ of the transitions between bands has a local peak of 4.7 at 5.8 eV. For light polarised across c, the ε₂ of the transitions between bands is already over 1 at 0.3 eV, the lowest energy that is looked at, so no onset is given.", "Between 0.5 and 5 eV, a small sphere of it in water absorbs with its most prominent peak at 3.68 eV, where its cross-section for each volume is 109 μm² per μm³ and ε is −3.7 + 2.8i for the polarisation that absorbs most. The sphere's plasmon needs ε₁ near −3.5 and a small ε₂.", "The remaining notes are on the crystal's structure and ground state.", "The magnetic order is undecided, since the lowest states are too close to rank with confidence."]}, "run_times": {"this_property": ["r²SCAN single point with independent-particle optics (10 atoms, 512 k-points, 128-point k-mesh for the optics, 135 bands, k·p interpolation between the k-points, spin-polarised): 45 s on 16 vCPUs (AMD EPYC)."]}}